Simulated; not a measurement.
{"property": "binding energies and charge levels of a defect pair", "host": "silicon", "formula": "Si", "space_group": "Fd-3m", "defect": "Bi on a site of Si next to an interstitial Cl", "symbol": "Bi_Si–Cl_i", "method": "The defects' values and the gaps are calculated by DFT, and not measured. The main ones are the hybrid HSE06's, with r²SCAN's beside them where those were obtained. The program is the DFT code, a plane-wave PAW code, at 420 eV, with one mean-value k-point in each supercell. In every functional the cell is held at r²SCAN's lattice, and the host's sites and the distances between them are r²SCAN's. At each charge r²SCAN relaxed many starts in the small cell (sites, bonds made or broken, spins and random moves), and the best of those in the main cell. HSE06 then relaxed the best few at the charges that might be stable, with further starts where a carrier might settle on one atom. In the main cell the lowest states' energies add r²SCAN's change from that k-point to a 2×2×2 mesh. Charged cells have Kumagai and Oba's correction (Phys. Rev. B 89, 195205), by our own code, with the static permittivity. Band edges are the perfect crystal's in the same functional, a hybrid's from a coarse mesh plus r²SCAN's change to a fine one, and they aren't shifted to the measured gap. As a check of the size, r²SCAN's lowest structures were relaxed again in the large cell. There is no spin–orbit coupling, dispersion term or vibrational energy. Each run's spin is collinear and fixed. Open shells with no net spin were tried only on dangling bonds in a covalent crystal, or where some moments had turned over by themselves. Holes on separate anions were mostly tried only with parallel spins, so their net spin is undecided.", "known_error": "Against 60 measured levels of pairs, most of them in Si and none a deep one in an oxide, this method's HSE06 missed by 0.09 eV on average and by at most 0.42, so close levels or spins may be in the wrong order, and 14 of the 60 came out metastable or at or beyond a band's edge. Against 18 measured binding energies HSE06 missed by 0.21 eV on average and by at most 0.74, nearly always binding too strongly. Other functionals' values weren't checked against measurements. Levels in wide-gap oxides and nitrides are probably less sure, since they move with the share of exact exchange. The large cell moved about 95% of r²SCAN's levels and bindings by 0.09 eV or less, though it tends to move a layered host's further. Searching 61 defects again, with three times the random moves, found a lower state in HSE06 for 5 of them, by 0.2 to 0.5 eV, and at 7 of 183 stable charges.", "definitions": "The two parts are nearest neighbours of their kinds of site, and an interstitial lies beside its partner or on an atom beside it. A binding energy is the separate parts' energy less the pair's, so it's positive where they attract. At a fixed charge the parts share it in the cheapest way that their counted states allow, which may leave a hole (h⁺) or an electron (e⁻) to the crystal. At a given Fermi level each has its own stable charge, and electrons come and go at that level. A neutral defect is the lowest of its neutral state and its charged ones with their carriers given to the crystal, at the band's edge or self-trapped. Each charge has the lowest sites, shape and spin that were found for it, so a level may join states on unlike sites. Levels are thermodynamic. Stable charges, structures and unlabelled values are HSE06's. A level at or just beyond an edge is of a localised state, and may lie inside the real gap, above all where HSE06's is too narrow. Another functional's values are for the same charges, from its own valence band, and may lie outside its own gap. They're left out where no such state was obtained in it, or its lowest isn't counted. A state isn't counted if a carrier has over 30% of its weight spread on the far half of the atoms, so shallow, hydrogen-like levels are missing, and such a donor or acceptor shows as charged across the gap. Nor is one in which the host breaks down at an extreme charge, by joining its anions with more holes than the parts bring or by further atoms leaving their sites, though most that have a milder charge's shape do count, as do most pairs with v_O at +2. Such states weren't searched in full. A state's energy is its cell's less the perfect cell's, with its electrons exchanged at the valence band's top and no reservoir for its atoms. Its nearest atoms are in Å from its middle. An atom's moment is the spin in its share of the cell, which can be a neighbour's dangling bond's. A small v is a vacancy.", "notes_with_values_in_HSE06_unless_they_name_another_method": ["Some of these results are doubtful; see the notes after them."], "band_gap_eV": {"HSE06": 1.14, "r2SCAN": 0.77}, "binding_energies": {"at_fixed_charge": [{"reaction": "Bi_Si(+1) + Cl_i(+1) → Bi_Si–Cl_i(+2)", "binding_eV": {"HSE06": -0.46, "r2SCAN": -0.44, "r2SCAN_in_the_large_cell": -0.42}}, {"reaction": "Bi_Si(0) + Cl_i(0) → Bi_Si–Cl_i(0)", "binding_eV": {"HSE06": 0.55}}], "by_fermi_level_in_HSE06": [{"fermi_level": "the valence band's top", "reaction": "Bi_Si(+1) + Cl_i(+1) → Bi_Si–Cl_i(+2)", "binding_eV": {"HSE06": -0.46}}, {"fermi_level": "mid-gap", "reaction": "Bi_Si(+1) + Cl_i(+1) → Bi_Si–Cl_i(+2)", "binding_eV": {"HSE06": -0.46}}, {"fermi_level": "the conduction band's bottom", "reaction": "Bi_Si(0) + Cl_i(0) → Bi_Si–Cl_i(0)", "binding_eV": {"HSE06": 0.55}}], "between_neutral_defects_in_HSE06": {"binding_eV": {"HSE06": 0.55}, "with_their_carriers_in_the_crystal": []}}, "stable_charges_in_HSE06": [2, 0], "charge_transition_levels": [{"transition": "(+2/0)", "above_valence_band_eV": {"HSE06": 0.58, "r2SCAN": 0.33, "r2SCAN_in_the_large_cell": 0.34}, "below_conduction_band_in_HSE06_eV": 0.56}], "levels_of_metastable_charges_between": [{"transition": "(+2/+1)", "above_valence_band_eV": {"HSE06": 0.7, "r2SCAN": 0.41}, "below_conduction_band_in_HSE06_eV": 0.45}, {"transition": "(+1/0)", "above_valence_band_eV": {"HSE06": 0.47, "r2SCAN": 0.26}, "below_conduction_band_in_HSE06_eV": 0.67}], "parts_alone": {"Bi_Si": {"stable_charges_in_HSE06": [1, 0], "charge_transition_levels": [{"transition": "(+1/0)", "above_valence_band_eV": {"HSE06": 1.1}, "below_conduction_band_in_HSE06_eV": 0.04}]}, "Cl_i": {"stable_charges_in_HSE06": [1, 0], "charge_transition_levels": [{"transition": "(+1/0)", "above_valence_band_eV": {"HSE06": 1.07}, "below_conduction_band_in_HSE06_eV": 0.07}]}}, "states": [{"method": "HSE06, with r²SCAN's change to the finer mesh in its energy", "charge": 2, "stable_for_fermi_levels_eV": [0.0, 0.58], "net_spin_μB": 0, "structure": "One Cl lies between the sites, with 2 Si at 2.14 to 2.15 Å. One Bi lies on a 4-fold site of Si, with 4 Si at 2.58 to 2.64 Å and 1 Cl at 3.28 Å. Those two atoms are 3.28 Å apart. Of the host's other atoms, these have drawn apart: Si–Si from 2.36 to 3.95 Å.", "energy_eV": {"HSE06": -12841.341}, "of_which_Kumagai_Oba_correction_eV": 0.641, "nearest_atoms": ["Cl 0.31 1.40 0.80", "Bi -0.31 -1.40 -0.80", "Si -0.79 1.98 2.54", "Si 1.69 -0.19 0.37", "Si 1.25 -2.82 -2.28", "Si -1.83 -2.71 0.89", "Si -1.80 0.34 -2.10", "Si -1.91 3.13 0.79", "Si 2.67 1.52 -0.88", "Si 1.05 2.88 -2.00", "Si -0.35 4.26 -0.61", "Si 1.01 3.01 3.59"], "next_state_found": {"method": "HSE06", "higher_by_eV": {"HSE06": 0.54}, "net_spin_μB": 0, "structure": "One Bi lies between the sites, with 1 Cl at 2.50 Å and 5 Si at 2.56 to 3.29 Å. One Cl lies between the sites, with 2 Si at 2.13 to 2.74 Å and 1 Bi at 2.50 Å. A 4-fold site of Si is empty, 1.07 Å from the Bi and 1.52 Å from the Cl. Those two atoms are 2.50 Å apart."}}, {"method": "HSE06, with r²SCAN's change to the finer mesh in its energy", "charge": 1, "stable_for_fermi_levels_eV": null, "net_spin_μB": 1, "structure": "One Si lies between the sites, with 2 Si at 2.29 to 2.35 Å, 1 Cl at 2.31 Å and 1 Bi at 2.63 Å. One Cl lies between the sites, with 2 Si at 2.13 to 2.31 Å. One Bi lies on a 4-fold site of Si, with 4 Si at 2.59 to 2.63 Å and 1 Cl at 3.26 Å. A 4-fold site of Si is empty, 1.13 Å from the Si, 1.32 Å from the Cl and 2.52 Å from the Bi. Its largest moments, in μB, are 0.26 on Si.", "energy_eV": {"HSE06": -12840.645}, "of_which_Kumagai_Oba_correction_eV": 0.22}, {"method": "HSE06, with r²SCAN's change to the finer mesh in its energy", "charge": 0, "stable_for_fermi_levels_eV": [0.58, 1.14], "net_spin_μB": 0, "structure": "One Cl lies between the sites, with 1 Si at 2.08 Å and 1 Bi at 2.72 Å. One Bi lies between the sites, with 9 Si at 2.61 to 3.35 Å and 1 Cl at 2.72 Å. A 4-fold site of Si is empty, 1.38 Å from the Cl and 1.47 Å from the Bi. Those two atoms are 2.72 Å apart.", "energy_eV": {"HSE06": -12840.175}, "of_which_Kumagai_Oba_correction_eV": 0, "nearest_atoms": ["Cl -1.14 0.52 0.50", "Bi 1.00 -0.68 -0.67", "Si -1.65 1.93 1.95", "Si 1.73 1.71 -1.41", "Si 1.73 -1.41 1.72", "Si -1.39 -1.51 -1.52", "Si 3.01 -2.70 0.21", "Si 3.01 0.20 -2.69", "Si -2.74 3.07 0.23", "Si 0.15 -2.75 -2.75", "Si -2.74 0.21 3.08"], "next_state_found": {"method": "HSE06, with r²SCAN's change to the finer mesh in its energy", "higher_by_eV": {"HSE06": 0.25}, "net_spin_μB": 0, "structure": "One Si lies between the sites, with 3 Si at 2.40 Å, 1 Bi at 2.56 Å and 1 Cl at 2.80 Å. One Cl lies between the sites, with 1 Si at 2.10 Å. One Bi lies between the sites, with 5 Si at 2.56 to 3.16 Å and 1 Cl at 3.12 Å. A 4-fold site of Si is empty, 2.00 Å from the Si, 3.66 Å from the Cl and 1.19 Å from the Bi. A 4-fold site of Si is empty, 1.46 Å from the Si, 1.42 Å from the Cl and 2.15 Å from the Bi. The two empty sites are 2.36 Å apart."}}], "search": {"charges_tried": [-2, -1, 0, 1, 2, 3, 4], "r2SCAN_relaxations_in_the_small_cell": 420, "r2SCAN_relaxations_in_the_main_cell": 39, "HSE06_relaxations": 15}, "host_crystal": {"lattice": "relaxed in r²SCAN", "primitive_cell_Å": ["0.0000 2.7221 -2.7221", "-2.7221 -2.7221 0.0000", "0.0000 2.7221 2.7221"], "atoms_Å": ["Si -2.0415 0.6805 -2.0416", "Si -0.6805 2.0416 2.0416"], "static_permittivity_in_r2SCAN_xx_yy_zz": [11.7, 11.7, 11.7], "supercells": {"small": {"atoms": 64, "nearest_image_Å": 10.9}, "main": {"atoms": 216, "nearest_image_Å": 16.3, "matrix": [[-3, -6, -3], [-3, 0, 3], [-3, 0, -3]], "k_point": [0.23, -0.23, -0.25]}, "large": {"atoms": 512, "nearest_image_Å": 21.8}}}, "notes_on_the_results": {"notes_with_values_in_HSE06_unless_they_name_another_method": ["Bi_Si–Cl_i(+2) was, in r²SCAN, 0.23 eV lower with its parts further apart, which isn't counted."]}, "run_times": ["search of many r²SCAN relaxations, four at a time, in the small cell, 11 runs (64 to 65 atoms): 522 to 1,153 s each on 16 vCPUs (AMD EPYC).", "r²SCAN relaxation, in the main cell, 40 runs: 70 to 500 s each on 8 vCPUs (AMD EPYC).", "HSE06 band edges, in the primitive cell (2 atoms): 7 s on 32 vCPUs (AMD EPYC).", "r²SCAN band edges, in the primitive cell, 2 runs (2 atoms): 6 to 14 s each on 32 vCPUs (AMD EPYC).", "HSE06 relaxation, in the main cell, 16 runs: 7 to 29 s each on one H100.", "r²SCAN single point, in the main cell on 2×2×2 k-points, 20 runs: 87 to 367 s each on 16 vCPUs (AMD EPYC).", "r²SCAN single point, in the main cell, 8 runs: 65 to 158 s each on 8 vCPUs (AMD EPYC, Intel Xeon).", "r²SCAN relaxation, in the large cell: 113 s on 32 vCPUs (AMD EPYC).", "r²SCAN relaxation, in the large cell, 2 runs: 9 to 12 s each on one H100."]}